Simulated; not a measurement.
{"formula": "NaCdNpBr6", "space_group": "P-31c", "property": "magnetic ground state among collinear orders", "method": {"name": "r²SCAN+U (U = 1 eV on Np)", "program": "dft", "known_error": "Our tests don't give its error for the magnetic order of a compound of Np or Pu, and it can choose the wrong order, or give one to a crystal that really has none."}, "notes": ["The moments are spins alone, and a site's is that within a sphere whose radius is about 0.4 of its atom's shortest bond.", "The values with spin–orbit coupling rest on a further run, with no atom moved and the spins started along c. All the others leave it out. A small change in an actinide's spin doesn't show that the coupling matters little.", "The moments on neptunium are the spins alone, without the orbital moment, which opposes the spin and is usually as large or larger. The real moments on neptunium, and their order, may be quite different, or they may vanish.", "With spin–orbit coupling a gap in r²SCAN+U is usually too narrow, so it needn't be nearer the real one than the gap without."], "caution": "Some of these results are doubtful; see the notes after them.", "structure": {"cell": {"a": 7.247, "c": 13.073}, "sites": [["Na", "2b", 0, 0, 0], ["Cd", "2c", "1/3", "2/3", 0.25], ["Np", "2d", "2/3", "1/3", 0.25], ["Br", "12i", 0.0138, 0.3544, 0.1279]], "relaxed_in": "r²SCAN+U (U = 1 eV on Np)", "starting_structure": "a calculated one from the Alexandria database"}, "values": {"magnetic_order": "ferromagnetic", "kind_of_order_is_decided_in_this_method": false, "net_moment_μB_per_formula_unit": 4.0, "magnetisation_T": 0.16, "site_moments_μB": {"Np": 3.78}, "with_spin_orbit": {"sizes_of_spin_moments_μB": {"Np": 3.65}, "net_spin_moment_μB_per_formula_unit": 3.88}, "without_it_on_the_same_k_points": {"sizes_of_spin_moments_μB": {"Np": 3.78}, "net_spin_moment_μB_per_formula_unit": 4.0}}, "ground_state": {"method": "r²SCAN+U", "program": "dft", "energy_above_hull_meV_per_atom": 40}, "notes_on_the_results": {"notes": ["The magnetic order is undecided, since the lowest states are too close to rank with confidence. One of them has opposed spins and no net moment, and the values are for another. The spins lie 7.2 Å or more apart and hardly couple, so they would be paramagnetic at all but the lowest temperatures.", "This is the lowest state found from six collinear starts. With the full k-points, and relaxed only where that promised a gain, the best other state, in which the share of Np–Np pairs that are opposed is none at 7.25 Å and all at 7.76 Å, lies within 0.1 meV per Np of it. The gap depends on the order: in r²SCAN+U and on the same k-points, another state, with opposed spins and no net moment, has a gap that is 0.05 eV wider.", "The electrons with a U may settle in several states, and this is the lowest that a search found in this cell."]}}